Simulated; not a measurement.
{"formula": "CaCu3Sn4O12", "space_group": "Im-3", "property": "lattice thermal conductivity", "of": {"temperature_K": 600}, "method": {"name": "the phonons' Boltzmann equation with three-phonon, four-phonon and isotope scattering but none by spins, and wave-like tunnelling between branches, on forces from r²SCAN", "program": "The DFT code, phono3py 4.13 and FourPhonon 1.3, with our own scripts for the force constants and the isotopes' scattering", "known_error": "In our test of r²SCAN near 300 K on 7 crystals with such strongly damped phonons, it was typically a factor of 1.4 from the measured value, and mostly too low. None of those was a metal or a magnet, or held hydrogen. Our tests used an earlier version of our scripts."}, "notes": ["The crystal is taken as perfectly ordered, and any mixing of its elements on one kind of site, as in a solid solution, would usually lower the conductivity, and greatly if their masses differ widely.", "The conductivity is a mean over directions, for the perfect lattice as it is at 0 K, whether or not that survives to this temperature.", "The force constants were fitted to the forces in 50 randomly displaced supercells, with Born charges found by perturbation theory with PBEsol+U, on the crystal as relaxed in that, with a U of 7 eV on Cu.", "The forces are those of the ferromagnetic state that was calculated, at 0 K. Heat that the spins carry is left out, and so is their scattering of phonons. That scattering would lower the lattice's part, above all where the spins are disordered. In our test at 300 K, MnF₂, MnO and MnTe, and NiO and Fe₂O₃ with a U, came out at 0.7 to 1.4 times their measured conductivities, but Cr₂O₃ at 3.4 times.", "The strongest bonds set the cubic forces' share, which says little of a loosely held atom.", "The carriers' medians are weighted by the heat that each mode carries, and that of the free path needn't be the product of the other two. These medians follow whichever modes still carry the heat, so more scattering can raise them.", "Branches are counted from the lowest at each wavevector.", "The phonons' mesh has 343 wavevectors, and a listed mode's share of the heat is that of all its equivalent wavevectors together. The modes nearest Γ also stand for the longer waves that the mesh misses, so their shares, and those of the lowest frequencies, depend on the mesh. The four-phonon rates are sampled at random, so the lifetime and share of a mode that is scattered mostly that way can be far off.", "Tunnelling between branches is in the conductivity, and is left out of the shares of the heat and of the medians.", "The grains' walls are taken to scatter every phonon.", "The heat capacity and the diffusivity too are the vibrations' alone.", "Wavevectors q are in the reciprocal axes of the conventional cell.", "The values leave out spin–orbit coupling.", "The remaining notes are on the crystal's structure and ground state.", "r²SCAN can choose the wrong magnetic order, or give one to a crystal that really has none."], "caution": "Some of these results are doubtful; see the notes after them.", "values": {"conductivity_W_per_m_K": null, "isotopically_pure_conductivity_W_per_m_K": null, "conductivity_in_100_nm_grains_W_per_m_K": 2.5, "frequency_below_which_heat_is_carried_in_100_nm_grains_cm-1": {"50%": 67, "90%": 470}, "percent_of_heat_by_the_lowest_three_branches_in_100_nm_grains": 64, "lattice_thermal_diffusivity_mm2_per_s": null, "isochoric_heat_capacity_MJ_per_m3_K": 3.42, "heat_carriers": null, "frequency_below_which_heat_is_carried_cm-1": {"50%": 60, "90%": 281}, "percent_of_heat_by_frequency_cm-1": {"0 to 100": 73, "100 to 200": 13, "200 to 300": 5, "300 to 400": 1, "400 to 500": 2, "500 to 600": 5, "over 600": 2}, "percent_of_heat_by_branch": {"1": 25, "2": 21, "3": 26, "4": 0, "5": 2, "6": 1, "7 to 60": 24}, "modes_that_carry_the_most_heat": [{"branch": 3, "at": "q = (1/7, 1/7, 0)", "equivalent_wavevectors": 12, "frequency_cm-1": 61, "speed_km_per_s": 6.8, "lifetime_ps": 9.8, "percent_of_heat": 22.4}, {"branch": 2, "at": "q = (1/7, 1/7, 0)", "equivalent_wavevectors": 12, "frequency_cm-1": 36, "speed_km_per_s": 3.9, "lifetime_ps": 15, "percent_of_heat": 11.3}, {"branch": 1, "at": "q = (1/7, 1/7, 0)", "equivalent_wavevectors": 12, "frequency_cm-1": 31, "speed_km_per_s": 3.5, "lifetime_ps": 15, "percent_of_heat": 9.2}, {"branch": 1, "at": "q = (2/7, 1/7, 1/7)", "equivalent_wavevectors": 24, "frequency_cm-1": 56, "speed_km_per_s": 3.5, "lifetime_ps": 6.2, "percent_of_heat": 5.7}, {"branch": 2, "at": "q = (2/7, 1/7, 1/7)", "equivalent_wavevectors": 24, "frequency_cm-1": 57, "speed_km_per_s": 3.4, "lifetime_ps": 5.0, "percent_of_heat": 4.3}, {"branch": 3, "at": "q = (2/7, 0, 0)", "equivalent_wavevectors": 6, "frequency_cm-1": 87, "speed_km_per_s": 6.4, "lifetime_ps": 4.0, "percent_of_heat": 3.5}, {"branch": 1, "at": "q = (2/7, 2/7, 0)", "equivalent_wavevectors": 12, "frequency_cm-1": 61, "speed_km_per_s": 3.2, "lifetime_ps": 6.0, "percent_of_heat": 2.2}, {"branch": 1, "at": "q = (2/7, 0, 0)", "equivalent_wavevectors": 6, "frequency_cm-1": 44, "speed_km_per_s": 3.3, "lifetime_ps": 7.8, "percent_of_heat": 1.8}], "heat_capacity_weighted_anharmonic_linewidth_percent_of_frequency": 6.1, "that_linewidth_without_four_phonon_scattering_percent": 3.7, "cubic_forces_at_classical_thermal_displacements_percent_of_harmonic": 22, "four_phonon_percent_of_heat_carrying_phonons_scattering": null, "tunnelling_percent_of_conductivity": null}, "structure": {"cell": {"a": 7.664}, "sites": [["Ca", "2a", 0, 0, 0], ["Cu", "6b", 0, 0.5, 0.5], ["Sn", "8c", 0.25, 0.25, 0.25], ["O", "24g", 0, 0.1707, 0.3075]], "relaxed_in": "r²SCAN", "starting_structure": "a calculated one from the Materials Project"}, "ground_state": {"method": "r²SCAN", "program": "dft", "energy_above_hull_meV_per_atom": 34, "magnetic_order": "ferromagnetic"}, "notes_on_the_results": {"notes": ["The isotopes' scattering is by Tamura's formula, with each atom's density of modes from our own sum over 16,666 wavevectors, in place of phono3py's widths. The Boltzmann equation's time includes two further solutions that were made as checks.", "The bulk crystal's conductivity isn't settled, since in the relaxation-time approximation it changes by 34% between a coarser mesh of phonons and this one. That goes for the figures that rest on it too, and the value in grains and the shares of the heat are only rough.", "The conductivity would be 27% higher without four-phonon scattering, and unchanged in the relaxation-time approximation.", "Our own correction for the longest sound waves, which phono3py's mesh samples poorly, gives 15% of the conductivity.", "Tunnelling isn't calculated again for the mean values without four-phonon scattering, with one isotope of each element and in grains, but is held at 0.82 W/(m K).", "By the fitted force constants, the lowest optical mode at Γ is 92 cm⁻¹, with 56% of its kinetic energy on Ca, 19% on Sn, 12% on Cu and 12% on O; and the lowest mode of the waves that double the cell, at H, is 85 cm⁻¹, with 52% of its kinetic energy on Sn and 48% on O.", "At 600 K its phonons are strongly damped. Heat then also shifts their frequencies, which is left out, and can change the value by a third or more.", "A separate calculation of its harmonic spectrum, by frozen waves, found no imaginary mode at its own wavevectors.", "The remaining notes are on the crystal's structure and ground state.", "Without a U, the gap in r²SCAN of a compound with moments on an open d shell can be several times too narrow."]}, "run_times": {"this_property": ["Drawing of randomly displaced supercells: 1 s on 4 vCPUs (AMD EPYC).", "r²SCAN single point, 54 runs (spin-polarised): from 20 s (60 atoms, 9 k-points) to 92 s (100 atoms, 16 k-points) on 16 vCPUs (AMD EPYC), summing to 42 min.", "PBEsol+U single point, 5 runs (20 atoms, spin-polarised): from 4 s (3×3×3 k-mesh, light settings) to 10 s (4×4×4 k-mesh) on 4 vCPUs (AMD EPYC), summing to 34 s.", "PBEsol+U search for the lowest filling of the orbitals, 2 runs (20 atoms, 3×3×3 k-mesh, spin-polarised, light settings): 4 to 6 s each on 4 vCPUs (AMD EPYC).", "PBEsol+U relaxation (20 atoms, 4×4×4 k-mesh, spin-polarised, 5 steps): 10 s on 4 vCPUs (AMD EPYC).", "PBEsol+U single point with band energies (20 atoms, 6×6×6 k-mesh, bands at 24 k-points, spin-polarised): 11 s on 16 vCPUs (AMD EPYC).", "PBEsol+U single point with band energies (20 atoms, 6×6×6 k-mesh, bands at 2 k-points, spin-polarised): 8 s on 4 vCPUs (AMD EPYC).", "PBEsol+U DFPT permittivity and Born charges with their ground state (20 atoms, 4×4×4 k-mesh, 6×6×6 k-mesh for the field's response in a reduced basis, spin-polarised): 1.7 min on 16 vCPUs (AMD EPYC).", "phono3py and FourPhonon, phonon Boltzmann transport with three-phonon scattering and randomly sampled four-phonon processes, after a fit of force constants to given forces (20 atoms, 343 three-phonon q-points): 2.2 min on 16 vCPUs (AMD EPYC).", "Together these used 12 vCPU-hours."]}}